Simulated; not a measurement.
{"formula": "Hg4AsI5", "space_group": "Cmce", "property": "spin–orbit splittings at the band edges", "method": {"name": "r²SCAN with spin–orbit coupling", "program": "dft", "known_error": "In our tests on 11 semiconductors with no atom heavier than tellurium, r²SCAN's split-off energies were typically 5% under the measured ones (in Carrier and Wei, arXiv:cond-mat/0403409), while its gaps are usually too narrow, and its spin splittings have had only one test against measurement (Sakano et al., arXiv:1205.3005)."}, "notes": ["The bands, and so the gap, were made self-consistent with spin–orbit coupling, with no atom moved.", "The crystal has an inversion, which with time reversal keeps every level twofold, so no band's spins are split.", "The remaining notes are on the crystal's structure and ground state.", "The gap of a halide in r²SCAN+rVV10 is typically 25 to 35% too narrow, by our tests.", "With spin–orbit coupling a gap in r²SCAN+rVV10 is usually too narrow, so it needn't be nearer the real one than the gap without."], "caution": "Some of these results are doubtful; see the notes after them.", "structure": {"cell": {"a": 11.957, "b": 12.147, "c": 19.919}, "sites": [["Hg", "8f", 0, 0.0565, 0.1704], ["Hg", "8f", 0, 0.2324, 0.3285], ["Hg", "16g", 0.1647, 0.1045, 0.6724], ["As", "8f", 0, 0.105, 0.7507], ["I", "8e", 0.25, 0.1427, 0.25], ["I", "8f", 0, 0.0715, 0.4192], ["I", "8f", 0, 0.2168, 0.0795], ["I", "16g", 0.178, 0.111, 0.9217]], "relaxed_in": "r²SCAN+rVV10", "starting_structure": "a calculated one from the Materials Project"}, "values": {"r²SCAN_gap_without_the_coupling_eV": 1.37, "r²SCAN_gap_with_the_coupling_eV": 1.21, "valence_top_at": "Γ", "conduction_bottom_at": "Γ", "valence_spin_splitting_meV": 0, "valence_spin_splitting_coefficient_α_eV_Å": 0, "conduction_spin_splitting_meV": 0, "conduction_spin_splitting_coefficient_α_eV_Å": 0}, "ground_state": {"method": "r²SCAN+rVV10", "program": "dft", "energy_above_hull_meV_per_atom": 0, "magnetic_order": "none"}, "notes_on_the_results": {"notes": ["Without the coupling, the valence edge at Γ has three levels within 94 meV. With it, the second pair of levels there lies 55 meV lower than the first, and the third 246 meV lower. The closest fit to one threefold level has a split-off energy of 208 meV. That doesn't count as a value, since without the coupling another level lies only 9.1 meV beyond them, and may be among those pairs.", "Without the coupling, the conduction edge isn't a threefold level that lies clear of the other bands, so it gets no split-off energy.", "The remaining notes are on the crystal's structure and ground state.", "The ground state's band edges weren't searched for again with spin–orbit coupling, so its gap with that may be too wide."]}, "run_times": {"this_property": ["r²SCAN single point, 2 runs (40 atoms): 40 s (8 k-points) and 2.9 min (30 k-points) on 4 vCPUs (Intel Xeon Platinum 8488C).", "r²SCAN single point with band energies, 2 runs (40 atoms, 8 k-points): 56 s (bands at 4 k-points) and 2.8 min (bands at 21 k-points) on 4 vCPUs (Intel Xeon).", "r²SCAN+SOC single point with band energies (40 atoms, 8 k-points, with a search for the band edges over many further k-points): 3.0 min on 16 vCPUs (Intel Xeon).", "Together these used 77 vCPU-minutes."]}}